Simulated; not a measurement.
{"formula": "ScNi6As4", "space_group": "P-6m2", "property": "electric field gradients and quadrupole couplings", "method": {"name": "r²SCAN", "program": "our DFT code", "known_error": "In our tests on 74 crystals, 83 quadrupole couplings of various elements lay typically 10% from the measured ones, and within 25% four times in five, though small ones can be far off."}, "notes": ["The gradients are for atoms at rest. Vzz is the tensor's principal value of largest size. A coupling is the size of eQVzz/h, for the isotope's tabulated quadrupole moment Q (Stone, IAEA, INDC(NDS)-0833, 2021). A site's number counts its element's sites in the structure's order."], "caution": "Some of these results are doubtful; see the notes after them.", "values": {"sites": {"Sc": {"Vzz_1e21_V_per_m2": -1.68, "asymmetry": 0.0, "isotope": "45Sc", "quadrupole_coupling_size_MHz": 8.95, "highest_NQR_line_MHz": 1.92}, "Ni1": {"Vzz_1e21_V_per_m2": 3.46, "asymmetry": 0.93, "isotope": "61Ni", "quadrupole_coupling_size_MHz": 13.6, "highest_NQR_line_MHz": 7.69}, "Ni2": {"Vzz_1e21_V_per_m2": -2.18, "asymmetry": 0.19, "isotope": "61Ni", "quadrupole_coupling_size_MHz": 8.56, "highest_NQR_line_MHz": 4.3}, "As1": {"Vzz_1e21_V_per_m2": -3.09, "asymmetry": 0.0, "Vzz_axis": "along c", "isotope": "75As", "quadrupole_coupling_size_MHz": 23.2, "highest_NQR_line_MHz": 11.6}, "As2": {"Vzz_1e21_V_per_m2": 3.65, "asymmetry": 0.39, "Vzz_axis": "at right angles to c", "isotope": "75As", "quadrupole_coupling_size_MHz": 27.5, "highest_NQR_line_MHz": 14.1}}}, "structure": {"cell": {"a": 6.825, "c": 3.627}, "sites": [["Sc", "1a", 0, 0, 0], ["Ni", "3j", 0.5382, 0.4618, 0], ["Ni", "3k", 0.2014, 0.7986, 0.5], ["As", "1c", "1/3", "2/3", 0], ["As", "3k", 0.8167, 0.1833, 0.5]], "relaxed_in": "r²SCAN", "starting_structure": "a calculated one from the Alexandria database"}, "ground_state": {"method": "r²SCAN", "program": "our DFT code", "energy_above_hull_meV_per_atom": 53, "magnetic_order": "none"}, "notes_on_the_results": {"notes": ["By Löwdin's projections, As1's p orbital along the axis of Vzz holds 1.36 electrons, and the two across it 1.33 each on average; As2's p orbital along the axis of Vzz holds 1.24 electrons, and the two across it 1.31 each on average. These counts move charge from anions to cations, so they compare only between sites with like neighbours, and to about 0.03 electron. In our tests an imbalance of under 0.2 electron followed the gradient poorly.", "The gradient at Ni1 and Ni2 is less sure than the known error says. In our repeats of gradients over 0.3 × 10²¹ V/m² that passed our other checks, our DFT code's and VASP's sizes differed by over a quarter at 17 of 48 sites of Ni and 12 of 44 of Ir, against 4% of all others.", "At Sc, Ni1 and Ni2, a coarser mesh of k-points may change the gradient by up to a quarter, or by 0.04 × 10²¹ V/m² where it is small.", "Where the asymmetry is near 1, Vzz's sign and axis say little."]}, "run_times": {"this_property": ["Our DFT code, r²SCAN single point with electric field gradients (11 atoms, 1,800 k-points): 17 s on 16 vCPUs (AMD EPYC).", "Our DFT code, r²SCAN single point with electric field gradients (11 atoms, 896 k-points): 43 s on 4 vCPUs (AMD EPYC).", "Our DFT code, r²SCAN single point (11 atoms, 896 k-points): 49 s on 4 vCPUs (AMD EPYC).", "Together these used 11 vCPU-minutes."]}}